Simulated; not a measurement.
{"formula": "CdTlSb", "space_group": "Pnma", "property": "Bader charges", "method": {"name": "r²SCAN+rVV10, with Bader's analysis of the density", "program": "our DFT code", "known_error": "In our tests on over 100 crystals, our DFT code's and VASP's mean charges of an element differed by 0.01 e in the median, and by about 0.3 e at most, in perchlorates, where our DFT code's match a calculation with all the electrons."}, "notes": ["A Bader charge is not an oxidation state: in a salt it's usually smaller, and in an alloy it also counts how the atoms share the space.", "Our own script averages the atoms' charges, and gives any maximum of the density on a bond between two like atoms of a non-metal or metalloid to those atoms.", "Electrons between the atoms, as in an electride, count as an atom's unless the density has a maximum there.", "The values leave out spin–orbit coupling."], "caution": "The crystal's structure or ground state is in some doubt; see the notes after the results.", "values": {"mean_charges_e": {"Cd": 0.31, "Tl": 0.31, "Sb": -0.62}, "mean_basin_volumes_Å3": {"Cd": 22.4, "Tl": 30.1, "Sb": 33.6}}, "structure": {"cell": {"a": 8.481, "b": 4.897, "c": 8.288}, "sites": [["Cd", "4c", 0.157, 0.25, 0.0884], ["Tl", "4c", 0.0051, 0.25, 0.6743], ["Sb", "4c", 0.3022, 0.25, 0.4027]], "relaxed_in": "r²SCAN+rVV10", "starting_structure": "a measured one from the Crystallography Open Database"}, "ground_state": {"method": "r²SCAN+rVV10", "program": "our DFT code", "energy_above_hull_meV_per_atom": 0, "magnetic_order": "none"}, "notes_on_the_results": {"notes": ["The remaining notes are on the crystal's structure and ground state.", "The ground state's bands, in r²SCAN+rVV10, touch or overlap only slightly, and that functional can close a real gap."]}, "run_times": {"this_property": ["Our DFT code, r²SCAN+rVV10 single point with Bader charges (12 atoms, 128 k-points): 41 s on 4 vCPUs (AMD EPYC)."]}}